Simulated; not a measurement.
{"formula": "Nb", "space_group": "Im-3m", "property": "relaxed structure and ground state", "method": {"name": "HSEsol", "program": "dft", "in_general": "The crystal is relaxed with density functional theory in a plane-wave PAW code, using HSEsol, a hybrid of PBEsol with a quarter of exact exchange at short range, with spin. DFT starts from a learned potential's guess (PET-MAD or PET-OMat) where that lies near the starting structure, and from the starting structure too where the guess goes far. A few collinear magnetic orders are tried wherever a moment survives, and the relaxation keeps the starting symmetry unless such an order lowers it. All this is at 0 K, for perfectly ordered crystals, without zero-point energy, spin–orbit coupling, a Hubbard U or long-range dispersion forces. Here r²SCAN relaxes each crystal first and searches its magnetic orders. HSEsol then relaxes it again on a coarser k-mesh, and its energy is corrected to the usual mesh by the change that r²SCAN shows between the two. In HSE06, where we tested it, that leaves an error of about 2 meV per atom in an insulator, and up to 20 in a metal. Where both functionals give a crystal no moments and a gap of over 0.15 eV, and r²SCAN shows that the coarser mesh displaces its structure, that is corrected in the same way.", "caveats": ["HSEsol keeps HSE06's screening length, which HSE06's authors chose partly by its agreement with 13 solids' measured band gaps."]}, "notes": ["HSEsol began from r²SCAN's result, and ran on a coarser k-mesh. Its energy is corrected to the usual mesh by the change that r²SCAN shows between the two, which in a metal leaves it uncertain by 5 to 20 meV per atom."], "structure": {"cell": {"a": 3.272}, "sites": [["Nb", "2a", 0, 0, 0]], "relaxed_in": "HSEsol", "starting_structure": "a measured one from the Crystallography Open Database", "before_relaxation": {"space_group": "Im-3m", "cell": {"a": 3.306}, "sites": [["Nb", "2a", 0, 0, 0]]}}, "values": {"volume_Å3_per_atom": 17.52, "density_g_per_cm3": 8.81, "formation_energy_eV_per_atom": 0.0, "band_gap_eV": 0.0, "magnetic_order": "none"}, "measured": ["Measured at an unlisted temperature: a = 3.300 Å (Wyckoff, Crystal Structures, volume 1, 1963; COD 9008546). The relaxed volume is 2.5% smaller.", "The calculation began from the structure of COD 1539041 (Roberge, Journal of the Less-Common Metals 40, 161, 1975)."], "notes_on_the_results": {"notes": ["Relaxed Nb: space group Im-3m, 1 atom in the primitive cell, 17.52 Å³ per atom, 8.81 g/cm³", "Neighbours: Nb has 14 Nb (8 at 2.83 and 6 at 3.27 Å).", "Formation energy: 0.000 eV per atom, from bcc Nb (space group Im-3m).", "Magnetism: no moments. No lower state with moments came from a search in r²SCAN, or from a start with high spins in HSEsol.", "r²SCAN had relaxed the crystal to 18.01 Å³ per atom.", "Band gap (HSEsol): none, so it is a metal."]}, "run_times": {"this_calculation": ["r²SCAN single point, 9 runs: from 1 s (1 atom, 8×8×8 k-mesh, spin-polarised) to 11 s (2 atoms, 2,048 k-points, spin-polarised, light settings) on 4 vCPUs, summing to 26 s.", "r²SCAN relaxation, 2 runs (1 atom): 5 s (17×17×17 k-mesh, 5 steps) and 9 s (23×23×23 k-mesh, 4 steps) on 4 vCPUs (AMD EPYC).", "HSEsol single point, 3 runs (1 atom, 14×14×14 k-mesh): from 24 s to 40 s (spin-polarised) on 16 vCPUs, summing to 1.7 min.", "HSEsol relaxation (1 atom, 14×14×14 k-mesh, 5 steps): 82 s on 16 vCPUs (Intel Xeon).", "Together these used 52 vCPU-minutes."]}}